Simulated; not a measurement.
{"formula": "La6CrSn2S14", "space_group": "P1", "property": "Mössbauer parameters", "of": {"nucleus": "119Sn"}, "method": {"name": "r²SCAN", "program": "dft", "known_error": "In our tests its isomer shifts missed 27 measured ones by 0.12 mm/s on average, and its splittings were typically a quarter off, and too large for tin(II)."}, "notes": ["The parameters are for atoms at rest. Velocities are for the γ ray of 23.87 keV. The splitting has the sign of eQVzz, for the excited level's tabulated quadrupole moment Q of −132 mb (Stone, IAEA, INDC(NDS)-0833, 2021). A site's number counts its element's sites in the structure's order.", "The hyperfine field rests on the calculated magnetic order, leaves out its orbital and dipolar parts, and isn't given as a value. At Sb in Pd₂MnSb it was 15% too large (Phys. Rev. C 13, OSTI 7362589).", "The isomer shift is against CaSnO₃ or SnO₂, from the density at the nucleus by a straight line that is fitted to the measured shifts of 27 sites. How well it ranks similar crystals hasn't been tested.", "Spin–orbit coupling is left out, which can move the gradients at and beside Sn. In our tests it moved some heavy elements' by next to nothing, and Bi's in Bi₂Se₃ by over half.", "The gradients are those of the magnetic state, whose order, uneven filling of the orbitals or slight distortion can give a site a gradient or an asymmetry that the structure's symmetry forbids.", "The remaining notes are on the crystal's structure and ground state.", "r²SCAN can choose the wrong magnetic order, or give one to a crystal that really has none."], "caution": "The crystal's structure or ground state is in some doubt; see the notes after the results.", "values": {"sites": {"Sn1": {"isomer_shift_mm_per_s": 1.32, "quadrupole_splitting_mm_per_s": 0.3, "Vzz_1e21_V_per_m2": -3.59, "asymmetry": 0.13, "Vzz_axis": "towards a neighbouring S", "contact_hyperfine_field_T": null}, "Sn2": {"isomer_shift_mm_per_s": 1.32, "quadrupole_splitting_mm_per_s": 0.36, "Vzz_1e21_V_per_m2": -4.1, "asymmetry": 0.55, "Vzz_axis": "towards a neighbouring S", "contact_hyperfine_field_T": null}}, "mean_isomer_shift_mm_per_s": 1.32}, "structure": {"cell": {"a": 6.059, "b": 10.254, "c": 10.36, "alpha": 60.85, "beta": 89.52, "gamma": 89.92}, "sites": [["La", "1a", 0, 0, 0], ["La", "1a", 0.0004, 0.0938, 0.4173], ["La", "1a", 0.0065, 0.577, 0.505], ["La", "1a", 0.5005, 0.4507, 0.2758], ["La", "1a", 0.5044, 0.3522, 0.8629], ["La", "1a", 0.5064, 0.8675, 0.7723], ["Cr", "1a", 0.2811, 0.2243, 0.6367], ["Sn", "1a", 0.4242, 0.8943, 0.3029], ["Sn", "1a", 0.9302, 0.5515, 0.9733], ["S", "1a", 0.032, 0.3856, 0.3759], ["S", "1a", 0.0552, 0.3125, 0.7827], ["S", "1a", 0.057, 0.9901, 0.7305], ["S", "1a", 0.2582, 0.1354, 0.1576], ["S", "1a", 0.2589, 0.739, 0.216], ["S", "1a", 0.2603, 0.8027, 0.544], ["S", "1a", 0.3181, 0.5586, 0.9678], ["S", "1a", 0.5014, 0.4595, 0.5491], ["S", "1a", 0.5067, 0.1374, 0.49], ["S", "1a", 0.5309, 0.0605, 0.9003], ["S", "1a", 0.7629, 0.3101, 0.1208], ["S", "1a", 0.7635, 0.7111, 0.0553], ["S", "1a", 0.7685, 0.6417, 0.7325], ["S", "1a", 0.8124, 0.8876, 0.3109]], "relaxed_in": "r²SCAN", "starting_structure": "a guess, made by putting other elements into a known structure and scaling its cell"}, "ground_state": {"method": "r²SCAN", "program": "dft", "energy_above_hull_meV_per_atom": 23, "magnetic_order": "antiferromagnetic"}, "notes_on_the_results": {"notes": ["At Sn1 the calculation gives a contact hyperfine field of size 0.9 T.", "At Sn2 the calculation gives a contact hyperfine field of size 1.3 T.", "By Löwdin's projections, Sn1's valence shell holds 1.14 s and 1.99 p electrons, of which the p orbital along the axis of Vzz holds 0.68 electrons, and the two across it 0.66 each on average; Sn2's valence shell holds 1.15 s and 1.99 p electrons, of which the p orbital along the axis of Vzz holds 0.67 electrons, and the two across it 0.66 each on average. These counts move charge from anions to cations, so they compare only between sites with like neighbours, and to about 0.03 electron. In our tests an imbalance of under 0.2 electron followed the gradient poorly. In a few test crystals an s electron was worth about +3.6 mm/s of shift, and a p electron −0.4.", "The remaining notes are on the crystal's structure and ground state.", "The crystal's relaxation began in space group P3 with 23 atoms in the primitive cell, and didn't keep that symmetry.", "Without a U, the gap in r²SCAN of a compound with moments on an open d shell can be several times too narrow."]}, "run_times": {"this_property": ["r²SCAN single point with electric field gradients (46 atoms, 48 k-points, spin-polarised): 2.9 min on 16 vCPUs (AMD EPYC).", "r²SCAN single point (46 atoms, 48 k-points, spin-polarised): 4.7 min on 16 vCPUs (AMD EPYC).", "Together these used 2.0 vCPU-hours."]}}